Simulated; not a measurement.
{"formula": "La2CoC4", "space_group": "Ibam", "property": "plasma frequency and Fermi velocity", "method": {"name": "r²SCAN", "program": "The DFT code and BoltzTraP2 26.3.1", "known_error": "In our tests on 28 metals, its plasma frequencies missed the measured ones by 13% in the median and were mostly too high, most of all in the magnets Fe and FeSn, at 1.7 and 2.6 times the measured."}, "notes": ["BoltzTraP2 interpolated the bands from 200 irreducible k-points. The sums over the Fermi surface are at 300 K, without spin–orbit coupling. The plasma frequency is Drude's, unscreened. All electrons are taken to have one mean free path λ, which isn't calculated. Correlations that make electrons heavier are left out.", "These are the figures of the magnetic order that is given, and can change much with that order.", "The remaining notes are on the crystal's structure and ground state.", "r²SCAN puts the magnetic metals Cr, Fe and Co too low in energy beside many of their compounds, so one that has been made can seem unstable, most of all where that element is among its competing phases.", "r²SCAN can give a metal moments that are too large, or that the real one lacks, and can choose the wrong order."], "structure": {"cell": {"a": 7.513, "b": 10.634, "c": 5.299}, "sites": [["La", "8j", 0.1724, 0.356, 0], ["Co", "4a", 0, 0, 0.25], ["C", "8j", 0.1612, 0.0775, 0], ["C", "8j", 0.1698, 0.6191, 0]], "relaxed_in": "r²SCAN", "starting_structure": "a calculated one from the Alexandria database"}, "values": {"plasma_frequency_eV": 2.06, "rms_fermi_velocity_1e5_m_per_s": 3.15, "resistivity_times_mean_free_path_1e-16_ohm_m2": 39.1, "lowest_plasma_frequency_eV": 1.82, "highest_plasma_frequency_eV": 2.41, "resistivity_times_mean_free_path_along_best_axis_1e-16_ohm_m2": 29.1, "resistivity_times_mean_free_path_along_worst_axis_1e-16_ohm_m2": 55.3, "spin_polarisation_of_current_percent": 41}, "ground_state": {"method": "r²SCAN", "program": "dft", "energy_above_hull_meV_per_atom": 73, "magnetic_order": "ferromagnetic"}, "notes_on_the_results": {"notes": ["The plasma frequency is 2.41 eV along a, 1.90 along c and 1.82 along b, with a root mean square of 2.06.", "The resistivity times λ is 29.1 × 10⁻¹⁶ Ω m² along a, 41.2 along c and 55.3 along b, with a harmonic mean of 39.1.", "The mean plasma frequency is 1.73 eV for the majority spin and 1.12 eV for the minority spin, which add in squares. In these sums the two spins have 0.14 and 0.11 states per eV and atom, with root-mean-square velocities of 3.51 and 2.61 × 10⁵ m/s. With one relaxation time, the current's spin polarisation is 41%, in favour of the majority spin."]}, "run_times": {"this_property": ["r²SCAN single point with band energies, 3 runs (14 atoms, 640 k-points, spin-polarised): from 30 s (bands at 71 k-points) to 43 s (bands at 320 k-points) on 16 vCPUs (AMD EPYC), summing to 1.9 min.", "BoltzTraP2, band interpolation and Boltzmann transport, 2 runs (14 atoms, 10 bands): 5 s (71 irreducible k-points) and 6 s (200 irreducible k-points) on 4 vCPUs (AMD EPYC).", "Together these used 32 vCPU-minutes."]}}